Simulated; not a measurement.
{"formula": "La4Ti3O12", "space_group": "R-3", "property": "electric field gradients and quadrupole couplings", "method": {"name": "r²SCAN", "program": "dft", "known_error": "In our tests on 74 crystals, 83 quadrupole couplings of various elements lay typically 10% from the measured ones, and within 25% four times in five, though small ones can be far off."}, "notes": ["The gradients are for atoms at rest. Vzz is the tensor's principal value of largest size. A coupling is the size of eQVzz/h, for the isotope's tabulated quadrupole moment Q (Stone, IAEA, INDC(NDS)-0833, 2021). A site's number counts its element's sites in the structure's order.", "The remaining notes are on the crystal's structure and ground state.", "In a wide-gap oxide of Ti, V, Nb, Ta, Mo or W, the gap in r²SCAN is typically 0 to 15% below the measured edge of absorption, by our tests."], "caution": "Some of these results are doubtful; see the notes after them.", "values": {"sites": {"La1": {"Vzz_1e21_V_per_m2": 6.75, "asymmetry": 0.0, "Vzz_axis": "along c", "isotope": "139La", "quadrupole_coupling_size_MHz": 33.6, "highest_NQR_line_MHz": 7.2}, "La2": {"Vzz_1e21_V_per_m2": 2.57, "asymmetry": 0.0, "Vzz_axis": "along c", "isotope": "139La", "quadrupole_coupling_size_MHz": 12.8, "highest_NQR_line_MHz": 2.74}, "Ti1": {"Vzz_1e21_V_per_m2": 1.6, "asymmetry": 0.0, "isotope": "49Ti", "quadrupole_coupling_size_MHz": 9.58, "highest_NQR_line_MHz": 2.05}, "Ti2": {"Vzz_1e21_V_per_m2": 4.16, "asymmetry": 0.0, "isotope": "49Ti", "quadrupole_coupling_size_MHz": 24.8, "highest_NQR_line_MHz": 5.32}, "O1": {"Vzz_1e21_V_per_m2": 1.52, "asymmetry": 0.81, "isotope": "17O", "quadrupole_coupling_size_MHz": 0.941, "highest_NQR_line_MHz": 0.257}, "O2": {"Vzz_1e21_V_per_m2": -1.35, "asymmetry": 0.42, "isotope": "17O", "quadrupole_coupling_size_MHz": 0.835, "highest_NQR_line_MHz": 0.242}}}, "structure": {"cell": {"a": 5.562, "c": 26.213}, "sites": [["La", "6c", 0, 0, 0.134], ["La", "6c", 0, 0, 0.2877], ["Ti", "3a", 0, 0, 0], ["Ti", "6c", 0, 0, 0.4245], ["O", "18f", -0.0011, 0.4408, 0.2921], ["O", "18f", 0.0056, 0.5697, 0.8778]], "relaxed_in": "r²SCAN", "starting_structure": "a measured one from the Crystallography Open Database"}, "ground_state": {"method": "r²SCAN", "program": "dft", "energy_above_hull_meV_per_atom": 9, "magnetic_order": "none"}, "notes_on_the_results": {"notes": ["Where the asymmetry is near 1, Vzz's sign and axis say little."]}, "run_times": {"this_property": ["r²SCAN single point with electric field gradients (19 atoms, 196 k-points): 7 s on 16 vCPUs (AMD EPYC)."]}}